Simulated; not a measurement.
{"formula": "ZrVRh6", "space_group": "P4/mmm", "property": "Bader charges", "method": {"name": "r²SCAN, with Bader's analysis of the density", "program": "our DFT code", "known_error": "In our tests on over 100 crystals, our DFT code's and VASP's mean charges of an element differed by 0.01 e in the median, and by about 0.3 e at most, in perchlorates, where our DFT code's match a calculation with all the electrons."}, "notes": ["Sites are numbered by element in the order of the structure's list, and are given only where an element's atoms differ by 0.05 e or more.", "A Bader charge is not an oxidation state: in a salt it's usually smaller, and in an alloy it also counts how the atoms share the space.", "Our own script averages the atoms' charges, and gives any maximum of the density on a bond between two like atoms of a non-metal or metalloid to those atoms.", "Electrons between the atoms, as in an electride, count as an atom's unless the density has a maximum there."], "values": {"mean_charges_e": {"Zr": 1.75, "V": 1.3, "Rh": -0.51}, "charges_of_unlike_sites_e": {"Rh1": -0.65, "Rh2": -0.37, "Rh3": -0.51}, "mean_basin_volumes_Å3": {"Zr": 11.7, "V": 9.1, "Rh": 15.6}}, "structure": {"cell": {"a": 3.852, "c": 7.715}, "sites": [["Zr", "1a", 0, 0, 0], ["V", "1b", 0, 0, 0.5], ["Rh", "1c", 0.5, 0.5, 0], ["Rh", "1d", 0.5, 0.5, 0.5], ["Rh", "4i", 0, 0.5, 0.2651]], "relaxed_in": "r²SCAN", "starting_structure": "a calculated one from the Alexandria database"}, "ground_state": {"method": "r²SCAN", "program": "our DFT code", "energy_above_hull_meV_per_atom": 3, "magnetic_order": "none"}, "run_times": {"this_property": ["Our DFT code, r²SCAN single point with Bader charges (8 atoms, 810 k-points): 23 s on 4 vCPUs (AMD EPYC)."]}}